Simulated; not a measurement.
{"formula": "Ba8ZnIn2", "space_group": "C2/m", "property": "magnetic moments under pressure", "method": {"name": "r²SCAN, from cells of slightly less and more volume with the shape and atoms relaxed, at 0 K", "program": "dft", "known_error": "In our tests of r²SCAN on three strongly magnetic metals, the net moment's fall with pressure was within 12% of the measured one in two of them, but three times too small in YFe₂, and in 29 crystals whose d ln m/d ln V was 1 or more, another meta-GGA found no magnetic order in half, and typically differed by a factor of two in the rest."}, "notes": ["The remaining notes are on the crystal's structure and ground state.", "r²SCAN can give a metal moments that are too large, or that the real one lacks, and can choose the wrong order."], "caution": "The crystal's structure or ground state is in some doubt; see the notes after the results.", "structure": {"cell": {"a": 21.419, "b": 6.013, "c": 8.287, "beta": 108.2}, "sites": [["Ba", "4i", 0.0984, 0, 0.4311], ["Ba", "4i", 0.1606, 0, 0.9548], ["Ba", "4i", 0.2933, 0, 0.7021], ["Ba", "4i", 0.4718, 0, 0.2077], ["Zn", "2a", 0, 0, 0], ["In", "4i", 0.3163, 0, 0.2976]], "relaxed_in": "r²SCAN", "starting_structure": "a calculated one from the Alexandria database"}, "values": {"log_moment_slope_with_log_volume": 2.31, "hydrostatic_bulk_modulus_GPa": 13.2}, "ground_state": {"method": "r²SCAN", "program": "dft", "energy_above_hull_meV_per_atom": 13, "magnetic_order": "antiferromagnetic", "kind_of_order_is_decided_in_this_method": false}, "notes_on_the_results": {"notes": ["With 2% less and more volume (steps of 0.02 in ln V), and the shape and atoms relaxed, in the same magnetic order, the pressure changes by +0.28 and −0.25 GPa, which is a bulk modulus of 13.2 GPa. Each 1% of volume changes a by 0.40%, b by 0.19% and c by 0.35%, and the angles too.", "The integral of the spin density's size, which is 0.21 μB per atom, changes by −4.62% when squeezed and by +4.60% when stretched, so d ln m/d ln V is 2.31.", "The remaining notes are on the crystal's structure and ground state.", "The magnetic order is undecided, since the lowest states are too close to rank with confidence."]}, "run_times": {"this_property": ["r²SCAN relaxation in a fixed cell, 7 runs (22 atoms, 100 k-points, spin-polarised): from 2.2 min (1 step) to 7.5 min (4 steps) on 16 vCPUs, summing to 30 min."]}}